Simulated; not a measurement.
{"formula": "La3CuSnS7", "space_group": "P6_3", "property": "large polarons", "method": {"name": "r²SCAN, by Fröhlich's model and Feynman's solution of it, from the band masses, the Born charges and the vibrations at Γ", "program": "dft", "known_error": "In our tests on six simple semiconductors and halides, the electrons' coupling lay within 20% of the value that follows from measurements in five (listed by Devreese, arXiv:cond-mat/0004497) and was half of it in CuCl (whose measured phonon we took from memory), and holes, edges of d or f bands and compounds of Pb, Bi or Po weren't tested."}, "notes": ["Spin–orbit coupling is left out. Where an edge is made of the levels of Sn, other than s levels, it can change that carrier's mass severalfold, and the other values change with the mass.", "Masses are in electron masses, at the polar phonons' energy from each band edge, and α is the Fröhlich coupling. The model leaves out short-range forces, which can trap a carrier whatever its α.", "Here k is in the reciprocal vectors of the cell that is given.", "The remaining notes are on the crystal's structure and ground state.", "r²SCAN puts Cu's and Ag's filled d levels too high, so such a compound's gap is typically 0.6 to 1.1 eV too narrow, and can close."], "values": {"electron_frohlich_coupling": 1.98, "electron_polaron_binding_meV": 61, "electron_polaron_mass_m_e": 1.7, "hole_frohlich_coupling": 2.42, "hole_polaron_binding_meV": 73, "hole_polaron_mass_m_e": 2.4, "mean_longitudinal_polar_phonon_meV": 30}, "structure": {"cell": {"a": 10.334, "c": 6.137}, "sites": [["La", "6c", 0.1352, 0.3569, 0], ["Cu", "2a", 0, 0, 0.0492], ["Sn", "2b", "1/3", "2/3", 0.4246], ["S", "2b", "1/3", "2/3", 0.8091], ["S", "6c", 0.0917, 0.5743, 0.2602], ["S", "6c", 0.0962, 0.2489, 0.5345]], "relaxed_in": "r²SCAN", "starting_structure": "a calculated one from the Materials Project"}, "ground_state": {"method": "r²SCAN", "program": "dft", "energy_above_hull_meV_per_atom": 0, "magnetic_order": "none"}, "notes_on_the_results": {"notes": ["ε∞ is 6.78 and ε₀ is 16.3, and 1/ε∞ − 1/ε₀, as a mean over directions, is 0.0858. The longitudinal polar modes that screen most lie between 16 and 44 meV.", "Electrons, at a point near k = (0, 0, 0.34): the conductivity mass is 1.0, and α uses ⟨√m⟩² = 1.2. Summed over the polar modes, α is 1.98, and with a mean phonon of 30 meV the length √(ħ/2mω) is 10.4 Å. The polaron is bound by 61.5 meV, and its mass is 1.7. With the band's anisotropy, the coupling is taken to add to the polaron's mass as α = 2.39 would in a round band. By direction and band, the masses run from about 0.54 to 1.9 or more, so one mass stands for them only roughly.", "Holes, at a point near k = (0, 0, 0.19): the conductivity mass is 1.4, and α uses ⟨√m⟩² = 1.6. Summed over the polar modes, α is 2.42, and with a mean phonon of 29 meV the length √(ħ/2mω) is 9.2 Å. The polaron is bound by 72.5 meV, and its mass is 2.4. With the band's anisotropy, the coupling is taken to add to the polaron's mass as α = 2.67 would in a round band. By direction and band, the masses run from about 1.0 to 4.3 or more, so one mass stands for them only roughly."]}, "run_times": {"this_property": ["r²SCAN DFPT Γ-point phonons, permittivity and Born charges with their ground state (24 atoms, 45 k-points, further k-points of its own for the field's response): 3.3 min on 16 vCPUs (AMD EPYC).", "r²SCAN single point with band energies, 4 runs (24 atoms, 36 k-points): from 20 s (bands at 15 k-points) to 45 s (bands at 64 k-points) on 16 vCPUs (AMD EPYC), summing to 2.2 min.", "r²SCAN single point with band energies, 2 runs (24 atoms, 36 k-points, bands at 1 k-point): 29 s each on 4 vCPUs (AMD EPYC).", "Together these used 92 vCPU-minutes."]}}